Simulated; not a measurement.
{"formula": "TiSn2O4", "space_group": "P4_2/mbc", "property": "point defect", "of": {"defect": "Sn vacancy"}, "method": {"name": "r²SCAN supercell at one k-point, searched from several starting structures in PBEsol, corrected for its size, and set against HSE06's band edges", "program": "VASP 6.6.1, with our DFT code for the band edges and the permittivity, and pydefect 0.10.1 for the correction", "known_error": "This sort of defect wasn't checked systematically, but donors' levels deeper than 0.1 eV were 0.4 eV from measured ones on average, and anion vacancies' 0.6 eV, and localised holes were up to 0.8 eV too deep; formation energies were 0.5 eV off for Schottky and Frenkel pairs, nearly all in halides, and a like calculation of neutral oxygen vacancies was 0.8 eV off."}, "notes": ["Charges from +2 to −2 were calculated, in a supercell of 56 atoms whose images lie 10.4 Å apart. There, at one mean-value k-point, away from Γ, VASP relaxed 22 defect structures with PBEsol, and then, with r²SCAN, the best at each charge that the defect held. A relaxation stops, often at its first step in the second functional, once it is predicted to gain under 4 meV more in the first or 8 meV in the second, and that gain is counted. One that runs out of steps may have up to 50 meV left. The size correction (after Kumagai and Oba) uses a static permittivity of 22 to over 200 by axis.", "The remaining notes are on the crystal's structure and ground state.", "The gap in r²SCAN is typically 20 to 30% too narrow, by our tests."], "caution": "Some of these results are doubtful; see the notes after them.", "values": {"host_band_gap_eV": 1.96, "stable_charges": [0, -1, -2], "further_charges_may_be_stable": true, "transition_levels": [{"charges": "0/-1", "above_valence_band_eV": null, "below_conduction_band_eV": null}, {"charges": "-1/-2", "above_valence_band_eV": 0.15, "below_conduction_band_eV": 1.81}], "formation_energy_with_fermi_level_at_valence_band_top_eV": {"0": null, "-1": 3.14, "-2": 3.29}, "formation_energy_with_fermi_level_in_mid_gap_eV": 1.33, "growth_for_these_energies": {"favours_the_defect": "most", "chemical_potentials_from_elements_at_0_K_eV": {"Sn": 0.0}, "in_equilibrium_with": ["the phases into which the crystal would decompose, in its place", "elemental Sn"]}, "unpaired_electrons": {"-1": 1, "-2": 0}}, "structure": {"cell": {"a": 8.535, "c": 5.922}, "sites": [["Ti", "4d", 0, 0.5, 0.25], ["Sn", "8h", 0.148, 0.1633, 0], ["O", "8g", 0.3366, 0.8366, 0.25], ["O", "8h", 0.0979, 0.6191, 0]], "relaxed_in": "r²SCAN", "starting_structure": "a calculated one from the Materials Project"}, "ground_state": {"method": "r²SCAN", "program": "our DFT code", "energy_above_hull_meV_per_atom": 23, "magnetic_order": "none"}, "notes_on_the_results": {"notes": ["Aligned by the mean electrostatic potential, HSE06's valence-band top lies 0.26 eV below r²SCAN's, and its conduction-band bottom 0.51 eV above r²SCAN's, whose gap is 1.19 eV with the supercell's settings. These values leave out spin–orbit coupling, which hardly changes the ground state's gap. Unless it is said below, a deep level stays put while those edges move, so its depth changes by that edge's shift.", "The level (0/−1) isn't given: a further hole may well be held like the one before it, but this method can't show how deeply. At the level (−1/−2) the hole is localised on and around one Sn (one with 3 O neighbours). Its energy is taken from the orbital that it empties, in the distorted cell with that orbital filled, since r²SCAN would spread it out, and moves with the valence-band top from r²SCAN to HSE06. In our tests holes that spread this far over their neighbours came out 0.2 to 0.3 eV too deep in a cell of the usual size. So this acceptor may really be shallow. It isn't known whether the defect can turn positive.", "At a charge of −2, its 3 nearest O (at first 2.10 to 2.20 Å away) move about 0.05 Å outwards. At a charge of −1 the defect has the localised hole. 22% of its orbital is on one Sn, with 21% on another Sn nearby. The first Sn's 3 bonds to O, of 2.10 to 2.17 Å, shorten by 0.05 Å.", "These energies put the crystal 23 meV per atom above its competing phases of other formulas, which is within the functional's error, so it is taken as level with them, which narrows the chemical potentials' range or fixes them.", "At a charge of +2 at least one starting structure didn't settle, or rearranged the whole cell, and is left out. At a charge of 0 or above, the vacancy's holes can bond the anions around it in many ways. So further starting structures brought those anions together, or moved one towards the empty site. The most promising new structures, if any, were also relaxed in r²SCAN, and count where it finds them clearly lower. A still lower one isn't ruled out.", "These further numbers aren't settled. The distortion that traps the hole costs 0.67 eV, so that its light would peak at 1.14 eV.", "Whether the perfect crystal traps a hole as deeply isn't known.", "These numbers aren't settled, and are only for information. With the Fermi level at the valence-band top, the formation energy came out at 3.13 eV or less at a charge of 0. A bound isn't a run's energy, but that of the next charge with a weakly bound carrier added.", "O₂ is taken as no richer than at 1000 K and 1 bar, and all else is at 0 K. With the Fermi level less than 0.31 eV below the conduction-band bottom its energy is below zero, so it would form until it had pushed the Fermi level back."]}, "run_times": {"this_property": ["Our DFT code, r²SCAN single point (28 atoms, 24 k-points): 16 s on 4 vCPUs (Intel Xeon 6975P-C).", "Our DFT code, HSE06 single point with band energies (28 atoms, 54 k-points, bands at 1 k-point): 4.2 min on 16 vCPUs (AMD EPYC).", "Our DFT code, r²SCAN single point with band energies (28 atoms, 54 k-points, bands at 4 k-points): 20 s on 4 vCPUs (AMD EPYC).", "Our DFT code, r²SCAN DFPT Γ-point phonons, permittivity and Born charges with their ground state (28 atoms, 54 k-points, further k-points of its own for the field's response): 3.7 min on 16 vCPUs (AMD EPYC).", "Our DFT code, r²SCAN DFPT Γ-point phonons with their ground state (28 atoms, 192 k-points): 12 min on 16 vCPUs (Intel Xeon).", "pydefect, finite-size charge corrections, 22 runs: 2 to 4 s each on 4 vCPUs, summing to 60 s.", "Its runs, timed or not, include those on the perfect crystal, and any on an element, but not those behind its hull of competing phases."]}}